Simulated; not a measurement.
{"formula": "BaNb2O3(AsO4)2", "space_group": "R-3m", "property": "Bader charges", "method": {"name": "r²SCAN, with Bader's analysis of the density", "program": "our DFT code", "known_error": "In our tests on over 100 crystals, our DFT code's and VASP's mean charges of an element differed by 0.01 e in the median, and by about 0.3 e at most, in perchlorates, where our DFT code's match a calculation with all the electrons."}, "notes": ["Sites are numbered by element in the order of the structure's list, and are given only where an element's atoms differ by 0.05 e or more.", "A Bader charge is not an oxidation state: in a salt it's usually smaller, and in an alloy it also counts how the atoms share the space.", "Our own script averages the atoms' charges, and gives any maximum of the density on a bond between two like atoms of a non-metal or metalloid to those atoms.", "The remaining notes are on the crystal's structure and ground state.", "The gap in r²SCAN is typically 20 to 30% too narrow, by our tests."], "structure": {"cell": {"a": 5.463, "c": 28.889}, "sites": [["Ba", "3a", 0, 0, 0], ["Nb", "6c", 0, 0, 0.1304], ["As", "6c", 0, 0, 0.3977], ["O", "6c", 0, 0, 0.3406], ["O", "9d", 0.5, 0, 0.5], ["O", "18h", 0.1652, 0.8348, 0.0844]], "relaxed_in": "r²SCAN", "starting_structure": "a calculated one, made by putting other elements into a structure from the Materials Project or the Crystallography Open Database and relaxing it with the learned potential PET-OMat"}, "values": {"mean_charges_e": {"Ba": 1.7, "Nb": 2.98, "As": 2.88, "O": -1.22}, "charges_of_unlike_sites_e": {"O1": -1.24, "O2": -1.11, "O3": -1.27}, "mean_basin_volumes_Å3": {"Ba": 24.8, "Nb": 8.9, "As": 7.9, "O": 16.5}}, "ground_state": {"method": "r²SCAN", "program": "our DFT code", "energy_above_hull_meV_per_atom": 9, "magnetic_order": "none"}, "notes_on_the_results": {"notes": ["The basins leave out 4% of the cell, where the density is under 0.001 electrons per bohr³."]}, "run_times": {"this_property": ["Our DFT code, r²SCAN single point with Bader charges (16 atoms, 196 k-points): 22 s on 4 vCPUs (AMD EPYC)."]}}